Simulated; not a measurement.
{"material": "amorphous SiO₂/largely crystalline HfO₂ with an oxide layer of 50% Ca and 50% Na", "family": "dipole layers between amorphous silica and largely crystalline hafnia", "design": {"dopant": "Na", "codopant": "Ca", "share": 50}, "added_cations_1e14_per_cm2": {"Ca": 3.63, "Na": 3.63}, "method": "Learned potentials made this structure. NEP89 quenched the two films, and PET-MAD relaxed them, and then, with every mass set to 25 u, melted the middle of the stack at 5000 K, held it at 3200 K for 4.5 ps, cooled it to 1400 K in 9 ps and then to 100 K, and relaxed it. r²SCAN at 500 eV (PAW, Γ point, dipole correction) then relaxed it for up to 12 steps, towards 0.12 eV/Å. Atoms tagged 0 stayed where the potentials put them, and those tagged 2 moved as one body. The undoped stacks' and crystalline oxides' values were calculated beforehand in the DFT code, with the same PAW files. A threshold shift is the vacuum step of a blank, which is the same stack with a layer of HfO₂, less this stack's.", "check_against_measurements": "This method missed its check: for six elements, differences between mean shifts were 0.32 V off, where 0.25 was allowed and predicting no change gives 0.44. That supports a large change's direction, and not its size. The other quantities are unchecked. No measured shift was compared for Ca. No measured shift was compared for Na.", "limits": "There is no silicon channel, gate metal or fixed charge, and the layer was put at the interface by hand. The potentials have no explicit long-range electrostatics. PET-MAD's energies favour large dipoles more than r²SCAN's do, so it probably exaggerates differences between layers. The slab's free faces can set its gap. The melt's height is fixed by an assumed volume for each oxide, which the added thickness mostly repeats.", "note": "This is one small glass. Its step scatters from glass to glass by 0.6 to 1.2 V, depending on the layer, so only the mean of many is a prediction. A state's shares are as the DFT code divides it among the atoms, and another division would give other shares.", "zero_of_the_shifts": "The blank only adds HfO₂ to HfO₂, which should shift nothing, yet its vacuum step lies 0.26 ± 0.05 V from that of the stack with no layer, for an unknown cause. So the zero of these shifts is unsure by about that much, and those from the blank were mostly more negative than the measured ones.", "threshold_shift_of_all_cells_V": {"mean": -1.185, "standard_error": 0.087, "cells": 128, "mean_from_the_stack_with_no_layer": -0.92}, "r2SCAN": {"vacuum_step_hafnia_less_silica_eV": 0.149, "slab_gap_eV": 3.717, "highest_filled_state_shares": {"Si": 0.05, "O": 0.93, "Hf": 0.0, "Na": 0.02, "Ca": 0.0}, "lowest_empty_state_shares": {"Si": 0.11, "O": 0.55, "Hf": 0.02, "Na": 0.12, "Ca": 0.2}, "threshold_shift_V": -1.553, "largest_force_left_eV_per_angstrom": 0.082, "dopants": {"Ca": {"effective_coordination_number": 4.56, "oxygen_bond_angstrom": 2.317, "share_of_its_oxygens_on_Si": 0.94, "share_of_its_oxygens_on_Hf": 0.25}, "Na": {"effective_coordination_number": 3.71, "oxygen_bond_angstrom": 2.366, "share_of_its_oxygens_on_Si": 0.67, "share_of_its_oxygens_on_Hf": 0.47}}, "Si_O_Si_bridges": 41, "oxygens_on_one_Si": 14, "O_O_bonds": 0}, "structure_from_the_learned_potentials": {"cell_angstrom": [10.5, 10.5, 28.0], "elements": "Si O Si O O Si Si O Si O O O O Si O Si O O O O Si O Si O O Si Si Si O O O O Si O O Si O O O Si O O O Si O Si O O O O O O O Si Si O O O O O O O Si Si Si O Si O O Si O O O Hf O O O Hf Hf O Hf O O O O O O O O O O Hf O O O Hf O O O Hf O O O O O Hf O O O Hf O Hf O Hf Hf O Hf O O O O O Hf Hf O Hf Hf O O O Hf O Hf Hf O O Hf O O O Hf O Hf Hf O Na O Ca Ca Ca O Ca O Na Na O Na O", "tags": "00001100011011111111101000011110101011010100110101001100111000000000110012211121221212212221111111212211222122122122121112221111221221122122211111111111111111", "positions_angstrom": [[4.75, 7.036, 8.442], [2.42, 5.132, 5.696], [0.911, 1.338, 5.961], [9.968, 1.146, 5.192], [6.096, 10.422, 11.833], [7.429, 5.698, 9.122], [4.015, 5.354, 6.074], [6.361, 6.863, 8.652], [9.177, 10.267, 5.625], [10.206, 8.264, 9.611], [3.243, 9.968, 11.131], [8.077, 5.046, 7.794], [3.376, 2.404, 13.617], [2.56, 8.945, 14.551], [5.209, 4.016, 14.635], [1.248, 7.314, 12.585], [2.625, 4.35, 10.34], [10.232, 7.088, 12.016], [4.646, 1.007, 9.488], [2.173, 8.812, 9.042], [1.525, 4.602, 9.282], [4.184, 5.686, 7.682], [3.027, 8.57, 10.426], [8.884, 2.545, 7.907], [4.571, 6.675, 5.286], [6.017, 2.934, 6.049], [1.333, 4.062, 6.29], [5.707, 1.039, 10.799], [2.209, 7.503, 11.302], [7.124, 4.375, 12.712], [1.29, 8.776, 13.421], [9.097, 10.41, 7.265], [7.088, 3.595, 11.33], [2.568, 8.235, 5.305], [2.267, 7.774, 15.626], [8.727, 3.839, 6.933], [0.098, 3.818, 9.807], [6.985, 0.996, 9.617], [7.56, 3.459, 5.844], [9.276, 7.556, 10.784], [10.188, 4.301, 6.296], [6.768, 4.523, 10.037], [1.618, 2.688, 5.455], [0.97, 7.788, 8.658], [1.188, 6.194, 8.868], [10.107, 2.578, 10.712], [4.386, 8.223, 7.382], [5.864, 2.518, 11.415], [6.209, 0.022, 7.3], [9.905, 1.107, 9.759], [0.701, 8.116, 7.123], [10.209, 9.089, 5.104], [8.53, 2.778, 11.191], [3.893, 3.056, 14.97], [6.171, 10.5, 5.67], [0.667, 1.459, 7.56], [8.143, 8.518, 11.377], [6.001, 6.386, 13.924], [4.317, 7.645, 9.911], [5.818, 1.536, 5.209], [7.659, 10.104, 5.095], [1.819, 3.884, 7.811], [4.148, 8.184, 5.759], [5.887, 1.155, 8.41], [1.2, 8.951, 5.819], [4.926, 4.071, 5.656], [9.696, 1.158, 8.151], [5.078, 9.391, 5.169], [8.59, 6.288, 10.055], [6.536, 4.877, 14.163], [1.77, 10.483, 5.83], [5.759, 2.565, 7.619], [4.152, 7.78, 19.096], [4.273, 2.506, 22.481], [0.273, 9.509, 20.893], [4.098, 2.105, 16.303], [1.652, 2.48, 17.314], [5.254, 9.538, 18.747], [6.939, 7.755, 21.378], [3.9, 9.42, 17.214], [4.276, 6.004, 22.48], [3.13, 0.756, 22.903], [4.176, 0.913, 18.721], [5.572, 7.754, 22.85], [1.365, 9.579, 17.34], [0.275, 6.008, 20.892], [5.523, 9.508, 20.894], [6.691, 9.536, 17.316], [0.32, 4.255, 22.847], [8.049, 2.505, 21.089], [8.051, 6.006, 21.087], [2.56, 4.36, 17.485], [4.164, 4.105, 18.699], [9.339, 0.704, 19.197], [2.823, 4.221, 15.472], [5.223, 6.03, 18.766], [9.385, 4.132, 18.565], [6.65, 0.766, 19.27], [8.379, 4.256, 22.9], [10.427, 5.941, 18.777], [5.52, 2.507, 20.894], [3.131, 7.756, 22.902], [1.431, 0.74, 19.205], [1.368, 7.754, 19.243], [0.27, 2.504, 20.89], [9.525, 2.504, 22.477], [3.129, 4.256, 22.905], [6.59, 6.16, 17.291], [5.571, 4.255, 22.85], [9.528, 9.505, 22.481], [9.111, 6.199, 17.109], [9.524, 6.004, 22.478], [0.323, 0.757, 22.85], [7.799, 4.478, 17.272], [1.688, 4.256, 21.377], [2.801, 9.507, 21.09], [2.772, 0.678, 17.235], [5.524, 6.005, 20.893], [7.684, 4.576, 15.265], [6.656, 4.34, 19.178], [1.346, 4.248, 19.238], [8.382, 0.758, 22.905], [4.275, 9.506, 22.479], [6.938, 0.756, 21.379], [1.718, 6.098, 13.482], [0.041, 9.514, 18.828], [7.93, 7.825, 17.684], [6.901, 2.517, 17.331], [2.798, 2.507, 21.092], [2.802, 6.005, 21.09], [5.455, 2.517, 18.755], [5.571, 0.757, 22.852], [1.688, 0.755, 21.375], [2.646, 7.813, 17.635], [9.523, 1.853, 16.965], [8.05, 9.506, 21.097], [1.69, 7.756, 21.376], [9.351, 7.756, 19.102], [8.381, 7.753, 22.904], [0.322, 7.757, 22.849], [6.937, 4.256, 21.376], [3.83, 6.117, 17.214], [8.025, 0.721, 17.68], [0.11, 2.382, 18.673], [9.162, 9.479, 17.173], [2.371, 0.894, 9.279], [2.334, 10.49, 15.054], [5.754, 8.227, 12.52], [2.286, 0.751, 12.782], [3.804, 6.248, 14.764], [6.653, 7.785, 19.261], [8.376, 0.134, 11.286], [1.296, 5.967, 17.327], [0.31, 6.115, 15.298], [0.038, 0.088, 15.66], [3.937, 8.554, 13.818], [2.199, 4.06, 12.458], [0.53, 2.02, 11.874]]}, "structure_after_r2SCAN": {"cell_angstrom": [10.5, 10.5, 28.0], "elements": "Si O Si O O Si Si O Si O O O O Si O Si O O O O Si O Si O O Si Si Si O O O O Si O O Si O O O Si O O O Si O Si O O O O O O O Si Si O O O O O O O Si Si Si O Si O O Si O O O Hf O O O Hf Hf O Hf O O O O O O O O O O Hf O O O Hf O O O Hf O O O O O Hf O O O Hf O Hf O Hf Hf O Hf O O O O O Hf Hf O Hf Hf O O O Hf O Hf Hf O O Hf O O O Hf O Hf Hf O Na O Ca Ca Ca O Ca O Na Na O Na O", "tags": "00001100011011111111101000011110101011010100110101001100111000000000110012211121221212212221111111212211222122122122121112221111221221122122211111111111111111", "positions_angstrom": [[4.75, 7.036, 8.442], [2.42, 5.132, 5.696], [0.911, 1.338, 5.961], [9.968, 1.146, 5.192], [6.128, 10.402, 11.801], [7.43, 5.703, 9.119], [4.015, 5.354, 6.074], [6.361, 6.863, 8.652], [9.177, 10.267, 5.625], [10.22, 8.273, 9.624], [3.222, 9.985, 11.089], [8.077, 5.046, 7.794], [3.414, 2.409, 13.54], [2.556, 8.936, 14.492], [5.235, 4.004, 14.599], [1.289, 7.277, 12.545], [2.64, 4.352, 10.32], [10.282, 6.993, 11.975], [4.661, 1.02, 9.498], [2.184, 8.806, 9.016], [1.528, 4.608, 9.278], [4.184, 5.686, 7.682], [3.037, 8.573, 10.406], [8.884, 2.545, 7.907], [4.571, 6.675, 5.286], [6.017, 2.934, 6.049], [1.333, 4.062, 6.29], [5.741, 1.043, 10.794], [2.221, 7.486, 11.247], [7.156, 4.398, 12.691], [1.302, 8.748, 13.349], [9.097, 10.41, 7.265], [7.111, 3.603, 11.324], [2.568, 8.235, 5.305], [2.271, 7.768, 15.559], [8.727, 3.839, 6.933], [0.103, 3.823, 9.788], [7.005, 0.998, 9.598], [7.56, 3.459, 5.844], [9.307, 7.536, 10.796], [10.188, 4.301, 6.296], [6.78, 4.521, 10.028], [1.618, 2.688, 5.455], [0.97, 7.788, 8.658], [1.176, 6.191, 8.853], [10.121, 2.584, 10.7], [4.386, 8.223, 7.382], [5.901, 2.514, 11.418], [6.209, 0.022, 7.3], [9.909, 1.109, 9.754], [0.701, 8.116, 7.123], [10.209, 9.089, 5.104], [8.549, 2.78, 11.178], [3.907, 3.047, 14.911], [6.171, 10.5, 5.67], [0.667, 1.459, 7.56], [8.216, 8.502, 11.46], [6.033, 6.386, 13.929], [4.328, 7.657, 9.896], [5.818, 1.536, 5.209], [7.659, 10.104, 5.095], [1.819, 3.884, 7.811], [4.148, 8.184, 5.759], [5.887, 1.155, 8.41], [1.2, 8.951, 5.819], [4.926, 4.071, 5.656], [9.696, 1.158, 8.151], [5.078, 9.391, 5.169], [8.589, 6.308, 10.039], [6.562, 4.873, 14.149], [1.77, 10.483, 5.83], [5.759, 2.565, 7.619], [4.093, 7.786, 19.03], [4.189, 2.519, 22.417], [0.189, 9.523, 20.829], [4.079, 2.072, 16.221], [1.622, 2.494, 17.239], [5.214, 9.54, 18.682], [6.855, 7.769, 21.314], [3.867, 9.429, 17.15], [4.192, 6.018, 22.416], [3.046, 0.77, 22.839], [4.13, 0.921, 18.663], [5.488, 7.768, 22.787], [1.333, 9.582, 17.277], [0.191, 6.021, 20.829], [5.439, 9.522, 20.831], [6.65, 9.54, 17.248], [0.236, 4.269, 22.784], [7.965, 2.519, 21.026], [7.967, 6.02, 21.024], [2.52, 4.375, 17.424], [4.122, 4.102, 18.616], [9.288, 0.725, 19.134], [2.835, 4.209, 15.405], [5.183, 6.039, 18.699], [9.347, 4.145, 18.516], [6.598, 0.77, 19.2], [8.295, 4.27, 22.837], [10.391, 5.968, 18.711], [5.436, 2.52, 20.83], [3.047, 7.77, 22.838], [1.376, 0.753, 19.128], [1.301, 7.762, 19.172], [0.186, 2.518, 20.826], [9.441, 2.518, 22.414], [3.045, 4.27, 22.842], [6.557, 6.154, 17.228], [5.487, 4.268, 22.786], [9.444, 9.518, 22.417], [9.081, 6.211, 17.058], [9.44, 6.018, 22.414], [0.239, 0.77, 22.786], [7.77, 4.471, 17.247], [1.604, 4.27, 21.313], [2.717, 9.52, 21.027], [2.743, 0.691, 17.192], [5.44, 6.019, 20.829], [7.715, 4.561, 15.232], [6.601, 4.348, 19.116], [1.299, 4.265, 19.162], [8.298, 0.771, 22.841], [4.191, 9.52, 22.416], [6.854, 0.77, 21.316], [1.78, 6.075, 13.442], [-0.009, 9.528, 18.761], [7.893, 7.831, 17.626], [6.86, 2.526, 17.28], [2.714, 2.52, 21.028], [2.718, 6.018, 21.027], [5.409, 2.518, 18.703], [5.487, 0.771, 22.788], [1.604, 0.769, 21.312], [2.604, 7.825, 17.582], [9.489, 1.87, 16.9], [7.966, 9.52, 21.033], [1.606, 7.769, 21.313], [9.29, 7.776, 19.049], [8.297, 7.767, 22.84], [0.238, 7.771, 22.785], [6.853, 4.269, 21.313], [3.798, 6.124, 17.149], [7.985, 0.73, 17.624], [0.07, 2.396, 18.604], [9.127, 9.493, 17.107], [2.375, 0.909, 9.322], [2.31, 10.476, 14.983], [5.829, 8.248, 12.622], [2.306, 0.755, 12.765], [3.823, 6.234, 14.75], [6.588, 7.789, 19.186], [8.401, 0.106, 11.25], [1.265, 5.984, 17.254], [0.279, 6.074, 15.226], [0.03, 0.114, 15.635], [3.943, 8.564, 13.762], [2.206, 4.058, 12.442], [0.564, 2.023, 11.842]]}, "run_times": ["melt and quench of 2 cells with the learned potential PET-MAD, 64 runs (158 atoms): 2,185 to 5,118 s each on 4 vCPUs (AMD EPYC, Intel Xeon).", "r²SCAN relaxation, 128 runs (158 atoms): 114 to 1,376 s each on 16 vCPUs (AMD EPYC, Intel Xeon).", "HSE06 single point, 4 runs (158 atoms): 381 to 628 s each on 16 vCPUs (AMD EPYC)."]}